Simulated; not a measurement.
{"formula": "ZrNiSi2", "space_group": "Immm", "property": "plasma frequency and Fermi velocity", "method": {"name": "r²SCAN", "program": "The DFT code and BoltzTraP2 26.3.1", "known_error": "In our tests on 28 metals, its plasma frequencies missed the measured ones by 13% in the median and were mostly too high, most of all in the magnets Fe and FeSn, at 1.7 and 2.6 times the measured."}, "notes": ["BoltzTraP2 interpolated the bands from 1151 irreducible k-points. The sums over the Fermi surface are at 300 K, without spin–orbit coupling. The plasma frequency is Drude's, unscreened. All electrons are taken to have one mean free path λ, which isn't calculated. Correlations that make electrons heavier are left out."], "values": {"plasma_frequency_eV": 2.42, "rms_fermi_velocity_1e5_m_per_s": 3.43, "resistivity_times_mean_free_path_1e-16_ohm_m2": 31.9, "lowest_plasma_frequency_eV": 1.86, "highest_plasma_frequency_eV": 2.86, "resistivity_times_mean_free_path_along_best_axis_1e-16_ohm_m2": 23.2, "resistivity_times_mean_free_path_along_worst_axis_1e-16_ohm_m2": 55.5}, "structure": {"cell": {"a": 3.867, "b": 7.965, "c": 15.253}, "sites": [["Zr", "4g", 0, 0.2498, 0], ["Zr", "4i", 0, 0, 0.2], ["Ni", "8l", 0, 0.2494, 0.3527], ["Si", "4i", 0, 0, 0.4218], ["Si", "4j", 0.5, 0, 0.0745], ["Si", "8l", 0, 0.3395, 0.2004]], "relaxed_in": "r²SCAN", "starting_structure": "a calculated one from the Alexandria database"}, "ground_state": {"method": "r²SCAN", "program": "dft", "energy_above_hull_meV_per_atom": 43, "magnetic_order": "none"}, "notes_on_the_results": {"notes": ["The plasma frequency is 2.86 eV along a, 2.42 along b and 1.86 along c, with a root mean square of 2.42. On their own k-mesh, these sums have 0.28 states per eV and atom at the Fermi level.", "The resistivity times λ is 23.2 × 10⁻¹⁶ Ω m² along a, 30.5 along b and 55.5 along c, with a harmonic mean of 31.9.", "The remaining notes are on the crystal's structure and ground state.", "Another structure of this formula, one from Alexandria in space group Cmcm, lies 34 meV per atom below the crystal."]}, "run_times": {"this_property": ["r²SCAN single point with band energies, 8 runs (16 atoms, 192 k-points): from 7 s (bands at 60 k-points) to 69 s (bands at 372 k-points) on 16 vCPUs, summing to 4.8 min.", "BoltzTraP2, band interpolation and Boltzmann transport, 4 runs (16 atoms): from 3 s (7 bands, 188 irreducible k-points) to 9 s (7 bands, 1,151 irreducible k-points) on 4 vCPUs (AMD EPYC), summing to 19 s.", "Together these used 78 vCPU-minutes."]}}